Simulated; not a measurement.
{"formula": "V2O5", "space_group": "Fdd2", "property": "band gap", "method": {"name": "HSE06, without phonons or spin–orbit coupling, but for the values that name the coupling", "program": "dft"}, "notes": ["HSE06's band edges were sought on its k-mesh, at points where the ground state's bands lie at or near their edges, and where its own levels pointed to a narrower gap. So a place that symmetry doesn't fix is usually taken from those bands, and is only rough.", "Coordinates of k are in the reciprocal axes of the conventional cell."], "caution": "The crystal's structure or ground state is in some doubt; see the notes after the results.", "values": {"band_gap_eV": 4.34, "gap_type": "indirect, but nearly direct", "valence_top_at": "Γ", "conduction_bottom_at": "near k = (0.39, 0, 0)", "least_direct_gap_eV": 4.36, "least_direct_gap_at": "near k = (0.33, 0, 0)", "band_gap_with_spin_orbit_eV": 4.34}, "measured": ["Measured on V2O5 (Pmmn): band gap 2.2 eV (indirect).", "Measured on V2O5 (Pmmn): band gap 2.1 eV.", "Measured on V2O5 (phase not stated): optical gap 2.2 eV (undoped).", "Measured on V2O5 (Pmmn): smallest direct gap 2.3 eV (powder, diffuse reflectance)."], "structure": {"cell": {"a": 10.146, "b": 19.975, "c": 5.525}, "sites": [["V", "16b", 0.0423, 0.0802, 0], ["O", "8a", 0, 0, 0.1127], ["O", "16b", 0.1018, 0.372, 0.4539], ["O", "16b", 0.1345, 0.3213, 0.0006]], "relaxed_in": "r²SCAN", "starting_structure": "a calculated one from the Alexandria database"}, "ground_state": {"method": "r²SCAN", "program": "dft", "energy_above_hull_meV_per_atom": 52, "band_gap_eV": 3.19, "magnetic_order": "none"}, "notes_on_the_results": {"notes": ["At their nearest, the two edges' k-points lie 0.24 Å⁻¹ apart.", "Spin–orbit coupling doesn't change the gap in r²SCAN on this structure, and so is taken not to change HSE06's.", "The remaining notes are on the crystal's structure and ground state.", "The crystal lies 52 meV per atom above another structure of this formula, one from our own calculations in space group P4/n.", "Another structure of this formula, a measured one (COD 2020756) in space group Pmmn, lies 40 meV per atom below the crystal."], "on_the_method": {"known_error": "In our tests on 35 oxides of early transition metals to which it gave over 4 eV, HSE06's gap was always wider than the measured one, mostly an edge of absorption, by 1.0 eV on average."}}, "run_times": {"this_property": ["HSE06 single point with band energies (14 atoms, 24 k-points, bands at 2 k-points): 21 s on 16 vCPUs (AMD EPYC).", "r²SCAN+SOC single point with band energies (14 atoms, 48 k-points, with a search for the band edges over many further k-points): 34 s on 16 vCPUs (AMD EPYC).", "Together these used 15 vCPU-minutes.", "Of these, the runs added for a study of the band edges with spin–orbit coupling (methods run: r²SCAN+SOC) used 9.1 vCPU-minutes.", "A calculation may also rest on runs that weren't added for it."]}}